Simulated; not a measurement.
{"formula": "Sr2Pd3Bi5", "space_group": "Cmc2_1", "property": "plasma frequency and Fermi velocity", "method": {"name": "r²SCAN+rVV10", "program": "The DFT code and BoltzTraP2 26.3.1", "known_error": "In our tests on 28 metals, its plasma frequencies missed the measured ones by 13% in the median and were mostly too high, most of all in the magnets Fe and FeSn, at 1.7 and 2.6 times the measured."}, "notes": ["BoltzTraP2 interpolated the bands from 1347 irreducible k-points. The sums over the Fermi surface are at 300 K, without spin–orbit coupling. The plasma frequency is Drude's, unscreened. All electrons are taken to have one mean free path λ, which isn't calculated. Correlations that make electrons heavier are left out."], "structure": {"cell": {"a": 4.728, "b": 27.674, "c": 7.907}, "sites": [["Sr", "4a", 0, 0.0231, 0], ["Sr", "4a", 0, 0.3289, 0.0216], ["Pd", "4a", 0, 0.106, 0.7335], ["Pd", "4a", 0, 0.2726, 0.5275], ["Pd", "4a", 0, 0.4498, 0.7898], ["Bi", "4a", 0, 0.097, 0.3639], ["Bi", "4a", 0, 0.2053, 0.8163], ["Bi", "4a", 0, 0.2112, 0.2328], ["Bi", "4a", 0, 0.3799, 0.4972], ["Bi", "4a", 0, 0.4523, 0.1736]], "relaxed_in": "r²SCAN+rVV10", "starting_structure": "a calculated one from the Alexandria database"}, "values": {"plasma_frequency_eV": 2.14, "rms_fermi_velocity_1e5_m_per_s": 3.64, "resistivity_times_mean_free_path_1e-16_ohm_m2": 42.7, "lowest_plasma_frequency_eV": 1.56, "highest_plasma_frequency_eV": 2.54, "resistivity_times_mean_free_path_along_best_axis_1e-16_ohm_m2": 32.5, "resistivity_times_mean_free_path_along_worst_axis_1e-16_ohm_m2": 68.7}, "ground_state": {"method": "r²SCAN+rVV10", "program": "dft", "energy_above_hull_meV_per_atom": 39, "magnetic_order": "none"}, "notes_on_the_results": {"notes": ["The plasma frequency is 2.54 eV along c, 2.20 along a and 1.56 along b, with a root mean square of 2.14. On their own k-mesh, these sums have 0.34 states per eV and atom at the Fermi level.", "The resistivity times λ is 32.5 × 10⁻¹⁶ Ω m² along c, 39.9 along a and 68.7 along b, with a harmonic mean of 42.7."]}, "run_times": {"this_property": ["r²SCAN+rVV10 single point with band energies, 10 runs (20 atoms, 135 k-points): from 75 s (bands at 40 k-points) to 5.5 min (bands at 673 k-points) on 16 vCPUs (Intel Xeon), summing to 37 min.", "BoltzTraP2, band interpolation and Boltzmann transport, 5 runs (20 atoms, 10 bands): from 2 s (40 irreducible k-points) to 10 s (1,347 irreducible k-points) on 4 vCPUs, summing to 28 s.", "Together these used 9.8 vCPU-hours."]}}